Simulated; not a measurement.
{"formula": "Rb2NaTlF6", "space_group": "C2/m", "property": "electric field gradients and quadrupole couplings", "method": {"name": "r²SCAN", "program": "dft", "known_error": "In our tests on 74 crystals, 83 quadrupole couplings of various elements lay typically 10% from the measured ones, and within 25% four times in five, though small ones can be far off."}, "notes": ["The gradients are for atoms at rest. Vzz is the tensor's principal value of largest size. A coupling is the size of eQVzz/h, for the isotope's tabulated quadrupole moment Q (Stone, IAEA, INDC(NDS)-0833, 2021). A site's number counts its element's sites in the structure's order.", "Spin–orbit coupling is left out, which can move the gradients at and beside Tl. In our tests it moved some heavy elements' by next to nothing, and Bi's in Bi₂Se₃ by over half.", "We haven't compared a gradient at Tl with measurement, so the known error doesn't cover it.", "The remaining notes are on the crystal's structure and ground state.", "The gap of a halide in r²SCAN is typically 25 to 35% too narrow, by our tests."], "values": {"sites": {"Rb": {"Vzz_1e21_V_per_m2": -0.47, "asymmetry": 0.41, "isotope": "87Rb", "quadrupole_coupling_size_MHz": 1.5, "highest_NQR_line_MHz": 0.773}, "Na": {"Vzz_1e21_V_per_m2": 0.05, "asymmetry": 0.3, "Vzz_axis": "along b", "isotope": "23Na", "quadrupole_coupling_size_MHz": 0.127, "highest_NQR_line_MHz": 0.064}, "Tl": {"Vzz_1e21_V_per_m2": 0.47, "asymmetry": 0.5}, "F1": {"Vzz_1e21_V_per_m2": 9.0, "asymmetry": 0.02}, "F2": {"Vzz_1e21_V_per_m2": 8.95, "asymmetry": 0.0}}}, "structure": {"cell": {"a": 10.77, "b": 6.206, "c": 6.24, "beta": 125.4}, "sites": [["Rb", "4i", 0.2502, 0, 0.7496], ["Na", "2a", 0, 0, 0], ["Tl", "2d", 0, 0.5, 0.5], ["F", "4i", 0.2546, 0, 0.224], ["F", "8j", 0.0156, 0.2543, 0.2705]], "relaxed_in": "r²SCAN", "starting_structure": "a calculated one from the Alexandria database"}, "ground_state": {"method": "r²SCAN", "program": "dft", "energy_above_hull_meV_per_atom": 0, "magnetic_order": "none"}, "notes_on_the_results": {"notes": ["The remaining notes are on the crystal's structure and ground state.", "The crystal's relaxation began in space group P2_1/c with 20 atoms in the primitive cell, and ended within 0.03 Å of the higher symmetry of space group C2/m."]}, "run_times": {"this_property": ["r²SCAN single point with electric field gradients (10 atoms, 6×6×6 k-mesh): 27 s on 4 vCPUs (Intel Xeon)."]}}